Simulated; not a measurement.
{"formula": "Y3N2", "space_group": "R-3m", "property": "band gap", "method": {"name": "HSE06, without phonons or spin–orbit coupling", "program": "dft", "known_error": "In our tests HSE06 left no gap in two magnets that are measured to have one of about 1 eV or more."}, "notes": ["The calculation keeps the crystal's symmetry, so it could miss a gap that needs orbitals or charges to order, or atoms to pair.", "The remaining notes are on the crystal's structure and ground state.", "r²SCAN+rVV10 can give a metal moments that are too large, or that the real one lacks, and can choose the wrong order."], "caution": "The crystal's structure or ground state is in some doubt; see the notes after the results.", "values": {"band_gap_eV": 0.0}, "structure": {"cell": {"a": 3.484, "c": 26.173}, "sites": [["Y", "3a", 0, 0, 0], ["Y", "6c", 0, 0, 0.2294], ["N", "6c", 0, 0, 0.3887]], "relaxed_in": "r²SCAN+rVV10", "starting_structure": "a calculated one from the Alexandria database"}, "ground_state": {"method": "r²SCAN+rVV10", "program": "dft", "energy_above_hull_meV_per_atom": 32, "band_gap_eV": 0.0, "magnetic_order": "ferrimagnetic", "kind_of_order_is_decided_in_this_method": false}, "notes_on_the_results": {"notes": ["Neither spin has a gap at the Fermi level in HSE06.", "The remaining notes are on the crystal's structure and ground state.", "The magnetic order is undecided, since the lowest states are too close to rank with confidence."]}, "run_times": {"this_property": ["HSE06 single point with band energies (5 atoms, 169 k-points, bands at 7 k-points, spin-polarised): 2.2 min on 16 vCPUs (AMD EPYC)."]}}